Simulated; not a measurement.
{"formula": "BaRh2P2", "space_group": "I4/mmm", "property": "shifts of the vibrations at Γ with pressure", "method": {"name": "harmonic modes at Γ, from force constants by perturbation theory in r²SCAN, in cells with 2% less and more volume, with the shape and atoms relaxed", "program": "The DFT code, with our own scripts for the modes and their slopes", "known_error": "In our only test on a metal, Sb, the slope was nearly twice the measured one, while in 14 insulators without moments, half of 62 measured slopes, all under 10 cm⁻¹ per GPa, were met within 0.4."}, "notes": ["A Grüneisen parameter is −d ln ν/d ln V, and a slope is that times the frequency over the bulk modulus, both at zero pressure and 0 K.", "In our tests, two codes' Grüneisen parameters differed by up to 0.15 for lines above 170 cm⁻¹, and mostly by up to 0.4 for those from 90 to 150, and none under 90 was compared. For a line near 90 cm⁻¹ that pressure softens fast, they were −5.9 and −4.4.", "In our tests on 20 non-magnetic metals in r²SCAN, 1.5 times the k-points along each axis changed the highest line's Grüneisen parameter by 3% or less in 18, and by 10 and 14% in the other two.", "The k-points can move a metal's low modes far: in our tests a denser mesh raised one by half in one metal, and made a large imaginary one real in another."], "caution": "Some of these results are doubtful; see the notes after them.", "structure": {"cell": {"a": 3.941, "c": 12.772}, "sites": [["Ba", "2a", 0, 0, 0], ["Rh", "4d", 0, 0.5, 0.25], ["P", "4e", 0, 0, 0.3495]], "relaxed_in": "r²SCAN", "starting_structure": "a calculated one from the Materials Project"}, "values": {"highest_mode_slope_cm-1_per_GPa": 4.5, "highest_mode_gruneisen_parameter": 1.09, "least_gruneisen_parameter_of_modes_from_50_cm-1": 1.0, "modes": [{"frequency_cm-1": 80, "symmetry": "Eu", "allowed_in": "infrared", "gruneisen_parameter": 3.3, "slope_cm-1_per_GPa": 2.9, "kinetic_energy_and_motion": "Ba 66%, Rh 30%"}, {"frequency_cm-1": 108, "symmetry": "A2u", "allowed_in": "infrared", "gruneisen_parameter": 3.3, "slope_cm-1_per_GPa": 3.9, "kinetic_energy_and_motion": "Ba 66%, Rh 28%"}, {"frequency_cm-1": 158, "symmetry": "B1g", "allowed_in": "Raman", "gruneisen_parameter": 1.4, "slope_cm-1_per_GPa": 2.4, "kinetic_energy_and_motion": "Rh 100%"}, {"frequency_cm-1": 201, "symmetry": "Eg", "allowed_in": "Raman", "gruneisen_parameter": 1.0, "slope_cm-1_per_GPa": 2.2, "kinetic_energy_and_motion": "Rh 61%, P 39%"}, {"frequency_cm-1": 294, "symmetry": "A2u", "allowed_in": "infrared", "gruneisen_parameter": 1.38, "slope_cm-1_per_GPa": 4.4, "kinetic_energy_and_motion": "P 79%, Rh 21%; stretches Rh–P"}, {"frequency_cm-1": 309, "symmetry": "Eu", "allowed_in": "infrared", "gruneisen_parameter": 1.12, "slope_cm-1_per_GPa": 3.8, "kinetic_energy_and_motion": "P 80%, Rh 19%; stretches Rh–P"}, {"frequency_cm-1": 309, "symmetry": "Eg", "allowed_in": "Raman", "gruneisen_parameter": 1.36, "slope_cm-1_per_GPa": 4.6, "kinetic_energy_and_motion": "P 61%, Rh 39%; stretches Rh–P"}, {"frequency_cm-1": 380, "symmetry": "A1g", "allowed_in": "Raman", "gruneisen_parameter": 1.09, "slope_cm-1_per_GPa": 4.5, "kinetic_energy_and_motion": "P 100%; stretches Rh–P"}], "bulk_modulus_GPa": 91, "percent_change_of_axes_for_1_percent_of_volume": {"a": 0.25, "c": 0.49}}, "ground_state": {"method": "r²SCAN", "program": "dft", "energy_above_hull_meV_per_atom": 0, "magnetic_order": "none"}, "notes_on_the_results": {"notes": ["If it's really a metal, free electrons largely hide the infrared lines.", "A separate calculation of its harmonic spectrum, by frozen waves, found no imaginary mode at its own wavevectors."]}, "run_times": {"this_property": ["r²SCAN relaxation in a fixed cell, 4 runs (5 atoms, 972 k-points): from 7 s (1 step) to 11 s (3 steps) on 16 vCPUs (AMD EPYC), summing to 34 s.", "r²SCAN relaxation in a fixed cell (5 atoms, 972 k-points, 1 step): 13 s on 4 vCPUs (AMD EPYC).", "r²SCAN DFPT Γ-point phonons with their ground state, 3 runs (5 atoms, 972 k-points): 1.9 to 2.0 min each on 16 vCPUs (AMD EPYC), summing to 6.0 min.", "Together these used 1.8 vCPU-hours."]}}